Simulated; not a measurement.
{"formula": "Sc5MgAs6", "space_group": "C2/m", "property": "Bader charges", "method": {"name": "r²SCAN, with Bader's analysis of the density", "program": "our DFT code", "known_error": "In our tests on over 100 crystals, our DFT code's and VASP's mean charges of an element differed by 0.01 e in the median, and by about 0.3 e at most, in perchlorates, where our DFT code's match a calculation with all the electrons."}, "notes": ["A Bader charge is not an oxidation state: in a salt it's usually smaller, and in an alloy it also counts how the atoms share the space.", "Our own script averages the atoms' charges, and gives any maximum of the density on a bond between two like atoms of a non-metal or metalloid to those atoms.", "Electrons between the atoms, as in an electride, count as an atom's unless the density has a maximum there."], "values": {"mean_charges_e": {"Sc": 1.68, "Mg": 1.66, "As": -1.68}, "mean_basin_volumes_Å3": {"Sc": 11.1, "Mg": 6.1, "As": 31.0}}, "structure": {"cell": {"a": 6.718, "b": 11.649, "c": 6.719, "beta": 109.57}, "sites": [["Sc", "2a", 0, 0, 0], ["Sc", "4g", 0, 0.334, 0], ["Sc", "4h", 0, 0.1671, 0.5], ["Mg", "2d", 0, 0.5, 0.5], ["As", "4i", 0.2472, 0, 0.7523], ["As", "8j", 0.2477, 0.1683, 0.2489]], "relaxed_in": "r²SCAN", "starting_structure": "a calculated one from the Alexandria database"}, "ground_state": {"method": "r²SCAN", "program": "our DFT code", "energy_above_hull_meV_per_atom": 57, "magnetic_order": "none"}, "run_times": {"this_property": ["Our DFT code, r²SCAN single point with Bader charges (12 atoms, 360 k-points): 17 s on 16 vCPUs (AMD EPYC)."]}}